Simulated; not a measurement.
{"formula": "BaPdS2", "space_group": "Cmcm", "property": "point defect", "of": {"defect": "Pm on Pd's site"}, "method": {"name": "HSE06 supercell at one k-point, with the atoms held where r²SCAN+rVV10 left them after a search in PBEsol, and corrected for its size, with the 4f electrons of Pm held in the core, as many as Pm³⁺ has", "program": "VASP 6.6.1, with our DFT code for the band gap and the permittivities, and pydefect 0.10.1 for the correction", "known_error": "This sort of defect wasn't checked systematically, but donors' levels deeper than 0.1 eV were 0.3 eV from measured ones on average, and anion vacancies' 0.5 eV; any level at which the 4f shell of Pm gains or loses an electron is missing, and so is any charge that needs one."}, "notes": ["Only the nearest neighbours are listed, so longer bonds may be left out."], "caution": "Some of these results are doubtful; see the notes after them.", "structure": {"cell": {"a": 6.782, "b": 10.663, "c": 5.6}, "sites": [["Ba", "4c", 0, 0.3496, 0.25], ["Pd", "4a", 0, 0, 0], ["S", "8g", 0.2374, 0.0965, 0.25]], "relaxed_in": "r²SCAN+rVV10", "starting_structure": "a calculated one from the Materials Project"}, "values": {"host_band_gap_eV": 1.19, "stable_charges": [1, 0], "further_charges_may_be_stable": true, "transition_levels": [{"charges": "+1/0", "above_valence_band_eV": null, "below_conduction_band_eV": null}]}, "ground_state": {"method": "r²SCAN+rVV10", "program": "our DFT code", "energy_above_hull_meV_per_atom": 15, "magnetic_order": "none"}, "notes_on_the_results": {"notes": ["Charges from +1 to −1 were calculated, in a supercell of 48 atoms whose images lie 10.7 Å apart. There, at one mean-value k-point, away from Γ, VASP relaxed ten defect structures with PBEsol, and then, with r²SCAN+rVV10, the best at each charge that the defect held. A relaxation stops, often at its first step in the second functional, once it is predicted to gain under 4 meV more in the first or 8 meV in the second, and that gain is counted. One that runs out of steps may have up to 50 meV left. The size correction (after Kumagai and Oba) uses a static permittivity of 10 to 27 by axis, from our DFT code's perturbation theory with r²SCAN. That functional gives this crystal a direct gap of only 0.32 eV, so the permittivity is a rough one, from a coarse k-mesh that avoids the points of high symmetry.", "VASP then ran HSE06 on four of the defect's structures and on the perfect cell, with the atoms held. Those are the states that were stable in r²SCAN or might become so, and the hybrid hasn't tested any other charge. The valence-band top is the perfect cell's highest level, moved by r²SCAN's step from its k-point to the true top, and the gap of 1.2 eV is HSE06's by our DFT code.", "As the Fermi level rises through the gap, the defect's charge goes from +1 to 0. (+1/0) isn't settled: at a charge of 0, not every starting structure settled in the search for a distortion that traps its electron. It isn't known whether the defect can turn negative.", "Counting from the valence-band top, the study from r²SCAN+rVV10's energies, in the same gap, has (+1/0) at 1.16 eV. That study's energy at a charge of 0 isn't plain r²SCAN's, whose self-interaction tends to spread a carrier. The trapped electron's energy is taken from its orbital, as calculated in the same structure without that carrier. Not all of that study's levels are settled.", "At a charge of +1, it has 4 S at 2.66 to 2.78 Å and 2 Pd at 2.74 to 3.11 Å, where Pd had 4 S at 2.37 Å and 2 Pd at 2.80 Å, and lies 1.0 Å off the site.", "The 4f electrons of Pm are held in the core, so any band edge, level or trapping that they would bring is left out. At a charge of −1 the extra electrons spread widely from each of the search's usual starting structures that settled in PBEsol, whose conduction band lies too low. So three distorted starting structures were relaxed again at a k-point where that band lies 0.19 eV higher. None gave a settled structure with those electrons localised in the gap. A DX centre isn't ruled out.", "These further numbers aren't settled. By HSE06's own states, at +1, 0 and −1, (+1/0) lies 0.07 eV inside the conduction band.", "No starting structure put a second electron into the first one's distortion, so a state with two may lie lower than any here, which would deepen its level or add one.", "The remaining notes are on the crystal's structure and ground state.", "In r²SCAN+rVV10, a gap as narrow as this crystal's is often half the real one, or less."]}, "run_times": {"this_property": ["Our DFT code, r²SCAN single point, 2 runs (8 atoms): 9 s (48 k-points) and 11 s (192 k-points) on 4 vCPUs (AMD EPYC).", "Our DFT code, r²SCAN single point with band energies, 3 runs (8 atoms): from 6 s (105 k-points, bands at 4 k-points) to 20 s (120 k-points, bands at 108 k-points) on 4 vCPUs (AMD EPYC), summing to 37 s.", "Our DFT code, HSE06 single point with band energies (8 atoms, 105 k-points, bands at 1 k-point): 78 s on 16 vCPUs (AMD EPYC).", "Our DFT code, r²SCAN DFPT permittivity and Born charges with their ground state (8 atoms, 48 k-points): 3.3 min on 4 vCPUs (AMD EPYC).", "Our DFT code, r²SCAN DFPT Γ-point phonons with their ground state (8 atoms, 48 k-points): 5.0 min on 16 vCPUs (AMD EPYC).", "pydefect, finite-size charge corrections, 16 runs: 2 to 4 s each on 4 vCPUs, summing to 39 s.", "Its runs, timed or not, include those on the perfect crystal, and the semilocal search for the defect's structures."]}}